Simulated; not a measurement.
{"formula": "MoI2", "space_group": "Cmce", "property": "relaxed structure and ground state", "method": {"name": "BLYP", "program": "dft", "in_general": "The crystal is relaxed with density functional theory in a plane-wave PAW code, using BLYP, a GGA functional, with spin. DFT starts from a learned potential's guess (PET-MAD or PET-OMat) where that lies near the starting structure, and from the starting structure too where the guess goes far. A few collinear magnetic orders are tried wherever a moment survives, and the relaxation keeps the starting symmetry unless such an order lowers it. All this is at 0 K, for perfectly ordered crystals, without zero-point energy, spin–orbit coupling, a Hubbard U or long-range dispersion forces.", "caveats": ["Spin–orbit coupling, which is left out, may narrow this gap. In our tests on 207 iodides, pooled over methods from PBE and r²SCAN to hybrids and G₀W₀, it took 0.2 eV off the gap in the median, and up to 0.5."]}, "caution": "Some of these results are doubtful; see the notes after them.", "values": {"volume_Å3_per_atom": 47.39, "density_g_per_cm3": 4.09, "formation_energy_eV_per_atom": -0.391, "band_gap_eV": 1.48, "least_direct_gap_eV": 1.48, "magnetic_order": "none"}, "structure": {"cell": {"a": 19.203, "b": 13.33, "c": 13.328}, "sites": [["Mo", "8d", 0.1, 0, 0], ["Mo", "8f", 0, 0.0708, 0.1248], ["Mo", "8f", 0, 0.1248, 0.9293], ["I", "8d", 0.2505, 0, 0], ["I", "8f", 0, 0.1688, 0.3313], ["I", "16g", 0.1046, 0.0577, 0.7934], ["I", "16g", 0.1046, 0.2066, 0.0577]], "relaxed_in": "BLYP", "starting_structure": "a measured one from the Crystallography Open Database", "before_relaxation": {"space_group": "Cmce", "cell": {"a": 15.803, "b": 12.562, "c": 12.562}, "sites": [["Mo", "8d", 0.1193, 0, 0], ["Mo", "8f", 0, 0.0654, 0.1356], ["Mo", "8f", 0, 0.1357, 0.9347], ["I", "8d", 0.2968, 0, 0], ["I", "8f", 0, 0.1505, 0.3492], ["I", "16g", 0.1233, 0.0736, 0.7915], ["I", "16g", 0.1237, 0.2086, 0.0733]]}}, "measured": ["Measured at an unlisted temperature: a = 15.803 Å, b = 12.562 Å and c = 12.562 Å (Zhurnal Neorganicheskoi Khimii 26, 1964, 1981; COD 1529547). The relaxed volume is 36.8% larger. In the measured cell, the relaxed fractional coordinates put the farthest atom 0.73 Å from its measured place. One Mo atom's 5 nearest I in the measured crystal lie at a mean of 2.79 Å, and in the relaxed one the same atoms lie at a mean of 2.89 Å. Either the calculation or the measurement may be at fault, since published coordinates are often much less sure than the cell."], "notes_on_the_results": {"notes": ["Relaxed MoI₂: space group Cmce, 36 atoms in the primitive cell, 47.39 Å³ per atom, 4.09 g/cm³", "Neighbours: Mo1, Mo2 and Mo3 have 4 Mo at 2.70 to 2.71 Å and 5 I at 2.85 to 3.05 Å. I1 has 1 Mo at 2.89 Å. I2 has 2 Mo at 3.05 Å (141° apart). I3 and I4 have 3 Mo at 2.85 to 2.86 Å.", "The strongest bonds, judged by their lengths, form layers, and the shortest contact between those is I–I at 4.86 Å.", "DFT ends in this structure both from the starting structure and from a learned potential's guess.", "Formation energy: −0.391 eV per atom, from bcc Mo (space group Im-3m) and solid I₂ (space group Cmce).", "Magnetism: no moments survive from a start with parallel spins.", "Band gap (BLYP): 1.48 eV, direct, at Γ. The conduction bands are as low at the zone-boundary point k = (0.5, 0.5, 0.5), to within 0.01 eV. Spin–orbit coupling, which is left out, may narrow this gap. In our tests on 207 iodides, pooled over methods from PBE and r²SCAN to hybrids and G₀W₀, it took 0.2 eV off the gap in the median, and up to 0.5. Here k is in the reciprocal axes of the conventional cell."], "on_the_method": {"caveats": ["Its layers, chains or molecules are all but unbound in this functional, so its volume probably depends on where the relaxation stopped."]}}, "run_times": {"this_calculation": ["The learned potential PET-MAD, first guess at the structure, which DFT may not use (36 atoms): 13 s on 4 vCPUs (Intel Xeon).", "BLYP single point, 2 runs (36 atoms, 8 k-points, spin-polarised): 3.1 to 3.2 min each on 4 vCPUs (Intel Xeon).", "BLYP relaxation, 5 runs (36 atoms): from 9 s (6 k-points, 2 steps) to 32 s (8 k-points, 9 steps) on 16 vCPUs, summing to 1.8 min.", "BLYP single point with band energies, 2 runs (36 atoms, 8 k-points): 21 s (bands at 16 k-points) and 56 s (bands at 27 k-points) on 16 vCPUs.", "Together these used 75 vCPU-minutes."]}}